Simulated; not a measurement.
{"formula": "Ru2PdGa3", "space_group": "Cmmm", "property": "surface energy and work function", "of": {"face": "(1 1 0)", "terminations": ["Pd, with Ga at 0.69 Å beneath it as cut", "Ga, with Ru at 0.66 Å, Ga at 1.30 Å and Ru at 1.94 Å beneath it as cut"]}, "method": {"name": "r²SCAN on a slab", "program": "dft", "known_error": "In our r²SCAN tests, work functions were 0.2 eV too low on average and up to 0.7 (37 faces of 16 crystals), and five elements' mean surface energies within 21% of measurement; compounds' are untested."}, "notes": ["The surface stress is rough: in our test on one face of a metal, it went from 0.8 to 1.9 N/m with the mesh and the thickness.", "The cut breaks 19.4 Pd–Ga (2.60 to 2.70 Å), 19.4 Ru–Ga (2.61 Å), 14.5 Ga–Ga (2.85 to 3.06 Å), 9.7 Ru–Pd (2.93 Å) and 4.8 Ru–Ru (3.11 Å) bonds per nm², for the two new faces together.", "The slab's two sides differ, so its energy and stress are their means, and any pair of numbers is in the order of the terminations.", "The slab is bare and stoichiometric. A learned potential (PET-OMat) chose its cut and starting positions, from which r²SCAN relaxed it, with its middle held. A reconstruction may have been missed, and no other thickness was tried."], "caution": "The crystal's structure or ground state is in some doubt; see the notes after the results.", "structure": {"cell": {"a": 4.194, "b": 12.764, "c": 3.074}, "sites": [["Ru", "4i", 0, 0.3399, 0], ["Pd", "2a", 0, 0, 0], ["Ga", "2c", 0.5, 0, 0.5], ["Ga", "4j", 0, 0.1742, 0.5]], "relaxed_in": "r²SCAN", "starting_structure": "a guess, made by putting other elements into another crystal's structure, and relaxing or resizing it with learned potentials", "slab": {"atoms": 24, "thickness_A": 15.9, "surface_cell": {"a": 3.07, "b": 6.72, "gamma": 90.0}}}, "values": {"mean_surface_energy_J_per_m2": 1.84, "work_function_eV": [4.21, 4.46], "mean_tensile_surface_stress_averaged_over_directions_N_per_m": 2.0, "outer_atoms_move_out_from_slab_middle_A": [{"Pd": -0.06}, {"Ga": -0.15}]}, "ground_state": {"method": "r²SCAN", "program": "dft", "energy_above_hull_meV_per_atom": 0, "magnetic_order": "none"}, "notes_on_the_results": {"notes": ["Another cut of this face gives 1.83 J/m².", "The remaining notes are on the crystal's structure and ground state.", "Learned potentials relaxed some other structures of this formula and put them higher, and DFT didn't calculate them, so one may still be lower."]}, "run_times": {"this_property": ["The learned potential PET-OMat, first guess at the structure, which DFT may not use (6 atoms): 8 s on 4 vCPUs (AMD EPYC).", "The learned potential PET-OMat, screening and relaxations of candidate slabs, 4 runs (at most 112 atoms): from 25 s (1 face) to 1.9 min (13 faces) on 16 vCPUs, summing to 3.6 min.", "r²SCAN relaxation in a fixed cell, 4 runs (cell with vacuum, 4 steps): from 11 s (12 atoms, 108 k-points) to 2.0 min (48 atoms, 36 k-points) on 16 vCPUs (Intel Xeon), summing to 4.7 min.", "r²SCAN single point (12 atoms, 234 k-points, cell with vacuum): 60 s on 4 vCPUs (Intel Xeon).", "r²SCAN single point, 7 runs: from 15 s (6 atoms, 2,574 k-points) to 2.0 min (60 atoms, 65 k-points, cell with vacuum) on 16 vCPUs, summing to 6.3 min.", "Together these used 4.0 vCPU-hours.", "These runs were for 4 cuts of its faces together."]}}